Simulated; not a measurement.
{"formula": "SrRh2Al10", "space_group": "Cmcm", "property": "electric field gradients and quadrupole couplings", "method": {"name": "r²SCAN", "program": "dft", "known_error": "In our tests on 74 crystals, 83 quadrupole couplings of various elements lay typically 10% from the measured ones, and within 25% four times in five, though small ones can be far off."}, "notes": ["The gradients are for atoms at rest. Vzz is the tensor's principal value of largest size. A coupling is the size of eQVzz/h, for the isotope's tabulated quadrupole moment Q (Stone, IAEA, INDC(NDS)-0833, 2021). A site's number counts its element's sites in the structure's order."], "caution": "Some of these results are doubtful; see the notes after them.", "values": {"sites": {"Sr": {"Vzz_1e21_V_per_m2": -0.62, "asymmetry": 0.73, "isotope": "87Sr", "quadrupole_coupling_size_MHz": 4.56, "highest_NQR_line_MHz": 0.726}, "Rh": {"Vzz_1e21_V_per_m2": -2.44, "asymmetry": 0.93}, "Al1": {"Vzz_1e21_V_per_m2": -2.92, "asymmetry": 0.02, "Vzz_axis": "along b (towards a neighbouring Rh)", "isotope": "27Al", "quadrupole_coupling_size_MHz": 10.3, "highest_NQR_line_MHz": 3.1}, "Al2": {"Vzz_1e21_V_per_m2": 2.09, "asymmetry": 0.23, "Vzz_axis": "at 84° to its shortest bond (to Rh)", "isotope": "27Al", "quadrupole_coupling_size_MHz": 7.41, "highest_NQR_line_MHz": 2.2}, "Al3": {"Vzz_1e21_V_per_m2": 2.34, "asymmetry": 0.18, "Vzz_axis": "at 45° to its shortest bond (to Al)", "isotope": "27Al", "quadrupole_coupling_size_MHz": 8.29, "highest_NQR_line_MHz": 2.47}, "Al4": {"Vzz_1e21_V_per_m2": -0.96, "asymmetry": 0.24, "Vzz_axis": "towards a neighbouring Al", "isotope": "27Al", "quadrupole_coupling_size_MHz": 3.41, "highest_NQR_line_MHz": 1.01}, "Al5": {"Vzz_1e21_V_per_m2": 2.28, "asymmetry": 0.39, "Vzz_axis": "along a", "isotope": "27Al", "quadrupole_coupling_size_MHz": 8.07, "highest_NQR_line_MHz": 2.35}}}, "structure": {"cell": {"a": 9.096, "b": 10.348, "c": 9.139}, "sites": [["Sr", "4c", 0, 0.1223, 0.25], ["Rh", "8d", 0.25, 0.25, 0], ["Al", "8e", 0.2268, 0, 0], ["Al", "8f", 0, 0.1628, 0.6021], ["Al", "8f", 0, 0.3802, 0.0543], ["Al", "8g", 0.1464, 0.6268, 0.25], ["Al", "8g", 0.2285, 0.3655, 0.25]], "relaxed_in": "r²SCAN", "starting_structure": "a calculated one from the Alexandria database"}, "ground_state": {"method": "r²SCAN", "program": "dft", "energy_above_hull_meV_per_atom": 0, "magnetic_order": "none"}, "notes_on_the_results": {"notes": ["By Löwdin's projections, Al1's p orbital along the axis of Vzz holds 0.79 electrons, and the two across it 0.65 each on average; Al3's p orbital along the axis of Vzz holds 0.63 electrons, and the two across it 0.75 each on average; Al5's p orbital along the axis of Vzz holds 0.67 electrons, and the two across it 0.78 each on average. These counts move charge from anions to cations, so they compare only between sites with like neighbours, and to about 0.03 electron. In our tests an imbalance of under 0.2 electron followed the gradient poorly.", "At Sr and Rh, a coarser mesh of k-points may change the gradient by up to a quarter, or by 0.04 × 10²¹ V/m² where it is small.", "Where the asymmetry is near 1, Vzz's sign and axis say little."]}, "run_times": {"this_property": ["r²SCAN single point with electric field gradients, 2 runs (26 atoms): 10 s (128 k-points) and 13 s (256 k-points) on 16 vCPUs (AMD EPYC).", "r²SCAN single point (26 atoms, 240 k-points): 17 s on 16 vCPUs (AMD EPYC).", "Together these used 11 vCPU-minutes."]}}